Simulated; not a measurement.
{"formula": "AgVO3·H2O", "space_group": "Pnma", "property": "point defect", "of": {"defect": "F on O's site", "site": ["O", "4c", 0.4513, 0.25, 0.8372]}, "method": {"name": "HSE06 supercell at one k-point, with the atoms held where r²SCAN+rVV10 left them after a search in PBEsol, and corrected for its size", "program": "VASP 6.6.1, with our DFT code for the band gap and the permittivities, and pydefect 0.10.1 for the correction"}, "notes": ["The remaining notes are on the crystal's structure and ground state.", "r²SCAN+rVV10 puts Cu's and Ag's filled d levels too high, so such a compound's gap is typically 0.8 to 1.5 eV too narrow, and can close."], "caution": "Some of these results are doubtful; see the notes after them.", "values": {"stable_charges": null, "transition_levels": null}, "structure": {"cell": {"a": 6.565, "b": 3.69, "c": 15.382}, "sites": [["Ag", "4c", 0.0861, 0.25, 0.0941], ["V", "4c", 0.3804, 0.25, 0.9387], ["O", "4c", 0.0842, 0.25, 0.4685], ["O", "4c", 0.1243, 0.25, 0.9453], ["O", "4c", 0.1995, 0.25, 0.2282], ["O", "4c", 0.4513, 0.25, 0.8372], ["H", "8d", 0.1427, 0.0449, 0.2608]], "relaxed_in": "r²SCAN+rVV10", "starting_structure": "a measured one from the Crystallography Open Database"}, "ground_state": {"method": "r²SCAN+rVV10", "program": "our DFT code", "energy_above_hull_meV_per_atom": 57, "magnetic_order": "none"}, "notes_on_the_results": {"notes": ["Charges from +1 to −1 were calculated, in a supercell of 128 atoms whose images lie 9.9 Å apart. There, at one mean-value k-point, away from Γ, VASP relaxed 13 defect structures with PBEsol, and then, with r²SCAN+rVV10, the best at each charge that the defect held. A relaxation stops, often at its first step in the second functional, once it is predicted to gain under 4 meV more in the first or 8 meV in the second, and that gain is counted. One that runs out of steps may have up to 50 meV left. The size correction (after Kumagai and Oba) uses a static permittivity taken as 6.3 to 14.6 by axis. In our DFT code's perturbation theory with r²SCAN a polar vibration is too near zero in frequency to fix the permittivity, and that vibration is taken as real and very soft. Of three sites it is on the one that is lowest at a charge of +1, by 0.00 and 0.09 eV in PBEsol. Its other charges were started only there, and on another site its levels may differ. Of the four sites that O has, only three were calculated.", "VASP then ran HSE06 on three of the defect's structures and on the perfect cell, with the atoms held. Those are the states that were stable in r²SCAN or might become so, and the hybrid hasn't tested any other charge. The valence-band top is the perfect cell's highest level, moved by r²SCAN's step from its k-point to the true top, and the gap of 3.3 eV is HSE06's by our DFT code.", "Its levels in HSE06 aren't settled, since not every run finished soundly.", "Counting from the valence-band top, the study from r²SCAN+rVV10's energies, in the same gap, has (+1/0) at 1.46 eV; (0/−1) at 3.23 eV. Not all of that study's levels are settled.", "These further numbers aren't settled. By HSE06's own states, at +1 and 0, (+1/0) lies 1.04 eV above the valence-band top.", "The remaining notes are on the crystal's structure and ground state.", "The crystal's relaxation moved far from the starting structure.", "Its volume ends 9% smaller and its cell's a ends 8% shorter than in the measured structure from which it began. The calculation leaves out thermal and zero-point expansion."], "on_the_method": {"known_error": "Twenty donors' levels were 0.13 eV from measured ones on average, but the eight deeper than 0.1 eV were 0.3 off and the worst 1.2."}}, "run_times": {"this_property": ["Our DFT code, r²SCAN single point (32 atoms, 24 k-points): 12 s on 4 vCPUs (AMD EPYC).", "Our DFT code, r²SCAN single point (32 atoms, 108 k-points): 17 s on 16 vCPUs (AMD EPYC).", "Our DFT code, r²SCAN single point with band energies, 3 runs (32 atoms, 24 k-points): from 10 s (bands at 25 k-points) to 14 s (bands at 36 k-points) on 16 vCPUs (AMD EPYC), summing to 38 s.", "Our DFT code, HSE06 single point with band energies (32 atoms, 24 k-points, bands at 3 k-points): 2.7 min on 16 vCPUs (AMD EPYC).", "Our DFT code, r²SCAN single point with band energies (32 atoms, 64 k-points, bands at 4 k-points): 9 s on 16 vCPUs (AMD EPYC).", "Our DFT code, r²SCAN DFPT Γ-point phonons, permittivity and Born charges with their ground state (32 atoms, 40 k-points, further k-points of its own for the field's response): 76 s on 16 vCPUs (AMD EPYC).", "pydefect, finite-size charge corrections, 13 runs: 2 to 5 s each on 4 vCPUs (AMD EPYC), summing to 41 s.", "Its runs, timed or not, include those on the perfect crystal, and the semilocal search for the defect's structures."]}}